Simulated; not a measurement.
{"formula": "Ge2SbSe3", "space_group": "P2_1/m", "property": "plasma frequency and Fermi velocity", "method": {"name": "r²SCAN+rVV10", "program": "The DFT code and BoltzTraP2 26.3.1", "known_error": "In our tests on 28 metals, its plasma frequencies missed the measured ones by 13% in the median and were mostly too high, most of all in the magnets Fe and FeSn, at 1.7 and 2.6 times the measured."}, "notes": ["BoltzTraP2 interpolated the bands from 496 irreducible k-points. The sums over the Fermi surface are at 300 K, without spin–orbit coupling. The plasma frequency is Drude's, unscreened. All electrons are taken to have one mean free path λ, which isn't calculated. Correlations that make electrons heavier are left out."], "values": {"plasma_frequency_eV": 1.89, "rms_fermi_velocity_1e5_m_per_s": 4.01, "resistivity_times_mean_free_path_1e-16_ohm_m2": 59.3, "lowest_plasma_frequency_eV": 0.79, "highest_plasma_frequency_eV": 2.7, "resistivity_times_mean_free_path_along_best_axis_1e-16_ohm_m2": 29.5, "resistivity_times_mean_free_path_along_worst_axis_1e-16_ohm_m2": 282}, "structure": {"cell": {"a": 7.887, "b": 3.71, "c": 10.625, "beta": 90.06}, "sites": [["Ge", "2e", 0.0001, 0.25, 0.1406], ["Ge", "2e", 0.6417, 0.25, 0.4587], ["Sb", "2e", 0.7456, 0.25, 0.7156], ["Se", "2e", 0.1672, 0.25, 0.5924], ["Se", "2e", 0.1873, 0.25, 0.9474], ["Se", "2e", 0.4771, 0.25, 0.2287]], "relaxed_in": "r²SCAN+rVV10", "starting_structure": "a calculated one from the Alexandria database"}, "ground_state": {"method": "r²SCAN+rVV10", "program": "dft", "energy_above_hull_meV_per_atom": 93, "magnetic_order": "none"}, "notes_on_the_results": {"notes": ["The plasma frequency is 2.70 eV along b, 1.67 at 43° from the normal to the bc plane and 0.79 at 43° from c, with a root mean square of 1.89.", "The resistivity times λ is 29.5 × 10⁻¹⁶ Ω m² along b, 76.2 at 40° from the normal to the bc plane and 282 at 40° from c, with a harmonic mean of 59.3."]}, "run_times": {"this_property": ["r²SCAN+rVV10 single point with band energies, 5 runs (12 atoms, 144 k-points): from 8 s (bands at 78 k-points) to 30 s (bands at 496 k-points) on 16 vCPUs (AMD EPYC), summing to 95 s.", "BoltzTraP2, band interpolation and Boltzmann transport, 3 runs (12 atoms, 3 bands): from 2 s (78 irreducible k-points) to 3 s (496 irreducible k-points) on 4 vCPUs (AMD EPYC), summing to 7 s.", "Together these used 26 vCPU-minutes."]}}